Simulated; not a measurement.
{"formula": "Nb2VAlB8", "space_group": "P6/mmm", "property": "relaxed structure and formation energy", "method": {"name": "r²SCAN", "program": "dft", "known_error": "On alloys and other crystals with few anions or none in our tests, it missed measured formation enthalpies by 0.05 eV per atom and volumes by 1.5% on average. Its competing phases and elements may have used any of our builds. Put on one zero, their energies agreed within 0.13 meV per atom in nine of ten, but about one magnetic run in fifty ended in another state."}, "notes": ["A learned potential took the relaxation's first steps, and DFT finished it. No distortion of lower symmetry was looked for, except any that an order of spins or orbitals brings, so the crystal may be unstable against one.", "The hull is built from a list of measured and predicted phases of these elements, in the same method. Most of those were relaxed by a learned potential and then loosely by DFT, which in a few left the potential's cell as it was.", "In our tests the cohesive energies of 22 transition metals missed by 0.4 eV per atom on average, and a compound carries its elements' errors in proportion.", "The states at the Fermi level are averaged over about 0.1 eV.", "A label such as B1 counts that element's sites, in the structure's order.", "Our list of phases has no other structure of this formula, so none was compared."], "values": {"formation_energy_eV_per_atom": -0.577, "energy_above_hull_meV_per_atom": 33, "cohesive_energy_eV_per_atom": 6.46, "band_gap_eV": 0.0, "states_at_fermi_level_per_eV_per_atom": 0.29, "unenhanced_sommerfeld_coefficient_mJ_per_K2_per_mol_of_atoms": 0.67, "density_g_per_cm3": 5.57, "volume_Å3_per_atom": 8.7, "magnetic_order": "none", "dimensions_of_bonding": 3, "is_polar": false, "nearest_neighbours_Å": {"B–B": 1.75, "V–B": 2.3, "Al–B": 2.38, "Nb–B": 2.41}, "neighbours": {"Nb": "12 B (6 at 2.41 and 6 at 2.52 Å), 6 Nb at 3.03 Å and 1 V at 3.16 Å", "V": "12 B at 2.30 Å, 6 V at 3.03 Å and 2 Nb at 3.16 Å", "Al": "12 B at 2.38 Å", "B1": "3 B at 1.75 Å, 3 V at 2.30 Å and 3 Nb at 2.41 Å", "B2": "3 B at 1.75 Å, 3 Al at 2.38 Å and 3 Nb at 2.52 Å"}, "shortest_distances_of_other_pairs_Å": {"Al–Al": 3.03, "Nb–Al": 3.43}, "lowest_mixture_of_other_formulas": [{"formula": "Nb5B12", "space_group": "R-3m", "share_of_atoms": 0.567, "formation_energy_eV_per_atom": -0.719, "structure_is_from": "our own calculations"}, {"formula": "VB2", "space_group": "P6/mmm", "share_of_atoms": 0.25, "formation_energy_eV_per_atom": -0.774, "structure_is_from": "the Materials Project"}, {"formula": "Al23B50", "space_group": "P-1", "share_of_atoms": 0.146, "formation_energy_eV_per_atom": -0.065, "structure_is_from": "the Materials Project"}, {"formula": "Al", "share_of_atoms": 0.037}], "energy_above_that_mixture_meV_per_atom": 33}, "structure": {"cell": {"a": 3.025, "c": 13.169}, "sites": [["Nb", "2e", 0, 0, 0.2397], ["V", "1a", 0, 0, 0], ["Al", "1b", 0, 0, 0.5], ["B", "4h", "1/3", "2/3", 0.1139], ["B", "4h", "1/3", "2/3", 0.3773]], "relaxed_in": "r²SCAN", "before_relaxation": {"source": "a calculated one, made by putting other elements into a structure from the Materials Project or the Crystallography Open Database and relaxing it with the learned potential PET-OMat", "space_group": "P6/mmm", "cell": {"a": 3.043, "c": 13.139}, "sites": [["Nb", "2e", 0, 0, 0.2425], ["V", "1a", 0, 0, 0], ["Al", "1b", 0, 0, 0.5], ["B", "4h", "1/3", "2/3", 0.1151], ["B", "4h", "1/3", "2/3", 0.3779]]}}, "notes_on_the_results": {"notes": ["The formation energy is relative to bcc Nb, bcc V, fcc Al and α-rhombohedral B.", "No lower state came from starting with parallel or opposed spins."]}, "run_times": {"relaxation_and_ground_state": ["r²SCAN single point, 6 runs (12 atoms): from 6 s (432 k-points, light settings) to 11 s (1,024 k-points) on 4 vCPUs (AMD EPYC), summing to 51 s.", "r²SCAN single point, 3 runs (24 atoms, spin-polarised, light settings): from 10 s (216 k-points) to 14 s (288 k-points) on 16 vCPUs (AMD EPYC), summing to 34 s.", "r²SCAN relaxation (12 atoms, 432 k-points, 6 steps): 10 s on 4 vCPUs (AMD EPYC).", "r²SCAN relaxation (12 atoms, 1,024 k-points, 4 steps): 8 s on 16 vCPUs (AMD EPYC).", "r²SCAN single point with band energies (12 atoms, 507 k-points, bands at 174 k-points): 5 s on 16 vCPUs (AMD EPYC).", "Together these used 17 vCPU-minutes."]}}